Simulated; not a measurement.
{"formula": "AcHAt2", "space_group": "R3m", "property": "effective masses", "method": {"name": "r²SCAN+rVV10 without spin–orbit coupling or phonons, as the bare bands' conductivity masses, averaged over each edge's carriers at 300 K", "program": "The DFT code and BoltzTraP2 26.3.1", "known_error": "Without spin–orbit coupling, masses in compounds of Tl, Pb, Bi, Po or At can be far off, and in our tests on two lead chalcogenides were about four times the measured ones or more."}, "notes": ["A carrier's mass is the harmonic mean over directions.", "The distance to the next band is the least at one k-point, among the states within 0.1 eV of the edge.", "Spin–orbit coupling on its heavy atoms can change the masses markedly.", "Coordinates of k are in the reciprocal axes of the conventional cell.", "The remaining notes are on the crystal's structure and ground state.", "Nearly all the compounds of At from which the hull is built are copies of like elements' compounds, so a missing competing phase is likelier than usual.", "Spin–orbit coupling, left out unless a result names it, is strong in At. In our r²SCAN tests it raised four astatides' formation energies by 0.2 eV per At atom, lowered KAtF₄'s by as much, and narrowed the astatides' gaps by up to 0.9 eV.", "The gap in r²SCAN+rVV10 is typically 20 to 30% too narrow, by our tests.", "With spin–orbit coupling a gap in r²SCAN+rVV10 is usually too narrow, so it needn't be nearer the real one than the gap without."], "structure": {"cell": {"a": 4.409, "c": 24.4}, "sites": [["Ac", "3a", 0, 0, 0], ["H", "3a", 0, 0, 0.3333], ["At", "3a", 0, 0, 0.5705], ["At", "3a", 0, 0, 0.7628]], "relaxed_in": "r²SCAN+rVV10", "starting_structure": "a guess, made by putting other elements into another crystal's structure, with its cell estimated from like compounds, by learned potentials and a fit to DFT's volumes"}, "values": {"electron_mass_mₑ": 0.54, "electron_masses_by_direction_mₑ": {"in the ab plane": 0.46, "along c": 0.83}, "electron_density_of_states_mass_mₑ": 0.91, "effective_density_of_conduction_states_at_300_K_per_cm3": 2.2e+19, "conduction_bottom_at": "zone-boundary point k = (0, 0, 1.5)", "distance_to_the_next_conduction_band_eV": 0.53, "hole_mass_mₑ": 1.6, "hole_masses_by_direction_mₑ": {"in the ab plane": 1.2, "along c": 3.8}, "hole_density_of_states_mass_mₑ": 3.8, "effective_density_of_valence_states_at_300_K_per_cm3": 1.9e+20, "valence_top_at": "zone-boundary point k = (0, 0, 1.5)", "distance_to_the_next_valence_band_eV": 0.05}, "ground_state": {"method": "r²SCAN+rVV10", "program": "dft", "energy_above_hull_meV_per_atom": 0, "magnetic_order": "none"}, "run_times": {"this_property": ["r²SCAN+rVV10 single point with band energies, 5 runs (4 atoms, 75 k-points): from 17 s (bands at 1 k-point) to 73 s (bands at 252 k-points) on 4 vCPUs (Intel Xeon), summing to 3.5 min.", "r²SCAN+rVV10 single point with band energies, 2 runs (4 atoms, 75 k-points, bands at 320 k-points): 26 to 28 s each on 16 vCPUs (Intel Xeon).", "BoltzTraP2, band interpolation and Boltzmann transport (4 atoms, 7 bands, 502 irreducible k-points): 26 s on 4 vCPUs (AMD EPYC).", "Together these used 30 vCPU-minutes."]}}